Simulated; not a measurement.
{"formula": "LiCa2SiN3", "space_group": "P2_1/c", "property": "electric field gradients and quadrupole couplings", "method": {"name": "r²SCAN", "program": "dft", "known_error": "In our tests on 74 crystals, 83 quadrupole couplings of various elements lay typically 10% from the measured ones, and within 25% four times in five, though small ones can be far off."}, "notes": ["The gradients are for atoms at rest. Vzz is the tensor's principal value of largest size. A coupling is the size of eQVzz/h, for the isotope's tabulated quadrupole moment Q (Stone, IAEA, INDC(NDS)-0833, 2021). A site's number counts its element's sites in the structure's order.", "The remaining notes are on the crystal's structure and ground state.", "The gap in r²SCAN is typically 20 to 30% too narrow, by our tests."], "caution": "Some of these results are doubtful; see the notes after them.", "structure": {"cell": {"a": 6.214, "b": 5.935, "c": 9.608, "beta": 95.21}, "sites": [["Li", "4e", 0.1698, 0.1365, 0.0861], ["Ca", "4e", 0.0863, 0.6913, 0.169], ["Ca", "4e", 0.4457, 0.1313, 0.8413], ["Si", "4e", 0.3469, 0.5989, 0.9246], ["N", "4e", 0.2362, 0.0254, 0.275], ["N", "4e", 0.2382, 0.6374, 0.4512], ["N", "4e", 0.3562, 0.069, 0.5797]], "relaxed_in": "r²SCAN", "starting_structure": "a calculated one from the Materials Cloud three-dimensional crystals database, as copied in the data set Massive Atomic Diversity"}, "values": {"sites": {"Li": {"Vzz_1e21_V_per_m2": 0.177, "asymmetry": 0.35, "isotope": "7Li", "quadrupole_coupling_size_MHz": 0.171, "highest_NQR_line_MHz": 0.087}, "Ca1": {"Vzz_1e21_V_per_m2": 5.36, "asymmetry": 0.98, "isotope": "43Ca", "quadrupole_coupling_size_MHz": 5.29, "highest_NQR_line_MHz": 1.02}, "Ca2": {"Vzz_1e21_V_per_m2": 2.3, "asymmetry": 0.73, "isotope": "43Ca", "quadrupole_coupling_size_MHz": 2.27, "highest_NQR_line_MHz": 0.458}, "Si": {"Vzz_1e21_V_per_m2": 4.11, "asymmetry": 0.59}, "N1": {"Vzz_1e21_V_per_m2": -1.03, "asymmetry": 0.53, "Vzz_axis": "at 86° to its shortest bond (to Si)", "isotope": "14N", "quadrupole_coupling_size_MHz": 0.511, "highest_NQR_line_MHz": 0.451}, "N2": {"Vzz_1e21_V_per_m2": 1.67, "asymmetry": 0.26, "Vzz_axis": "at 34° to its shortest bond (to Si)", "isotope": "14N", "quadrupole_coupling_size_MHz": 0.826, "highest_NQR_line_MHz": 0.673}, "N3": {"Vzz_1e21_V_per_m2": 1.88, "asymmetry": 0.55, "Vzz_axis": "at 58° to its shortest bond (to Si)", "isotope": "14N", "quadrupole_coupling_size_MHz": 0.927, "highest_NQR_line_MHz": 0.822}}}, "ground_state": {"method": "r²SCAN", "program": "dft", "energy_above_hull_meV_per_atom": 49, "magnetic_order": "none"}, "notes_on_the_results": {"notes": ["By Löwdin's projections, N1's p orbital along the axis of Vzz holds 1.54 electrons, and the two across it 1.50 each on average; N2's p orbital along the axis of Vzz holds 1.47 electrons, and the two across it 1.52 each on average; N3's p orbital along the axis of Vzz holds 1.43 electrons, and the two across it 1.55 each on average. These counts move charge from anions to cations, so they compare only between sites with like neighbours, and to about 0.03 electron. In our tests an imbalance of under 0.2 electron followed the gradient poorly.", "Where the asymmetry is near 1, Vzz's sign and axis say little."]}, "run_times": {"this_property": ["r²SCAN single point with electric field gradients (28 atoms, 120 k-points): 9 s on 16 vCPUs (AMD EPYC).", "r²SCAN single point (28 atoms, 120 k-points): 19 s on 16 vCPUs (AMD EPYC).", "Together these used 7.5 vCPU-minutes."]}}